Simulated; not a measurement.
{"formula": "Cr2Ni6Pd", "space_group": "C2/m", "property": "magnetic moments under pressure", "method": {"name": "r²SCAN, from cells of slightly less and more volume with the shape and atoms relaxed, at 0 K", "program": "dft", "known_error": "In our tests of r²SCAN on three strongly magnetic metals, the net moment's fall with pressure was within 12% of the measured one in two of them, but three times too small in YFe₂, and in 29 crystals whose d ln m/d ln V was 1 or more, another meta-GGA found no magnetic order in half, and typically differed by a factor of two in the rest."}, "notes": ["The remaining notes are on the crystal's structure and ground state.", "r²SCAN puts the magnetic metals Cr, Fe and Co too low in energy beside many of their compounds, so one that has been made can seem unstable, most of all where that element is among its competing phases.", "r²SCAN can give a metal moments that are too large, or that the real one lacks, and can choose the wrong order."], "structure": {"cell": {"a": 8.053, "b": 3.562, "c": 7.608, "beta": 108.91}, "sites": [["Cr", "4i", 0.323, 0, 0.7667], ["Ni", "4i", 0.0031, 0, 0.3412], ["Ni", "4i", 0.3366, 0, 0.4485], ["Ni", "4i", 0.3352, 0, 0.1189], ["Pd", "2a", 0, 0, 0]], "relaxed_in": "r²SCAN", "starting_structure": "a calculated one from the Alexandria database"}, "values": {"log_moment_slope_with_log_volume": 2.19, "hydrostatic_bulk_modulus_GPa": 188}, "ground_state": {"method": "r²SCAN", "program": "dft", "energy_above_hull_meV_per_atom": 75, "magnetic_order": "antiferromagnetic"}, "notes_on_the_results": {"notes": ["With 2% less and more volume (steps of 0.02 in ln V), and the shape and atoms relaxed, in the same magnetic order, the pressure changes by +3.96 and −3.55 GPa, which is a bulk modulus of 188 GPa. Each 1% of volume changes a by 0.33%, b by 0.34% and c by 0.33%, and the angles too.", "The integral of the spin density's size, which is 0.82 μB per atom, changes by −4.11% when squeezed and by +4.67% when stretched, so d ln m/d ln V is 2.19."]}, "run_times": {"this_property": ["r²SCAN relaxation in a fixed cell, 9 runs (18 atoms, 432 k-points, spin-polarised): from 60 s (2 steps) to 3.2 min (3 steps) on 16 vCPUs (Intel Xeon), summing to 19 min."]}}